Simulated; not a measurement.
{"formula": "Cs2AuNbS4", "space_group": "Fddd", "property": "Bader charges", "method": {"name": "r²SCAN+rVV10, with Bader's analysis of the density", "program": "our DFT code", "known_error": "In our tests on over 100 crystals, our DFT code's and VASP's mean charges of an element differed by 0.01 e in the median, and by about 0.3 e at most, in perchlorates, where our DFT code's match a calculation with all the electrons."}, "notes": ["A Bader charge is not an oxidation state: in a salt it's usually smaller, and in an alloy it also counts how the atoms share the space.", "Our own script averages the atoms' charges, and gives any maximum of the density on a bond between two like atoms of a non-metal or metalloid to those atoms.", "The values leave out spin–orbit coupling.", "The remaining notes are on the crystal's structure and ground state.", "The gap in r²SCAN+rVV10 is typically 20 to 30% too narrow, by our tests."], "structure": {"origin_choice": 2, "cell": {"a": 5.813, "b": 14.059, "c": 24.07}, "sites": [["Cs", "16g", 0.125, 0.125, 0.3011], ["Au", "8a", 0.125, 0.125, 0.125], ["Nb", "8b", 0.125, 0.125, 0.625], ["S", "32h", 0.0974, 0.2771, 0.8201]], "relaxed_in": "r²SCAN+rVV10", "starting_structure": "a calculated one from the Alexandria database"}, "values": {"mean_charges_e": {"Cs": 0.83, "Au": 0.0, "Nb": 1.87, "S": -0.88}, "mean_basin_volumes_Å3": {"Cs": 38.4, "Au": 24.7, "Nb": 13.8, "S": 32.6}}, "ground_state": {"method": "r²SCAN+rVV10", "program": "our DFT code", "energy_above_hull_meV_per_atom": 14, "magnetic_order": "none"}, "run_times": {"this_property": ["Our DFT code, r²SCAN+rVV10 single point with Bader charges (16 atoms, 80 k-points): 9 s on 16 vCPUs (AMD EPYC)."]}}